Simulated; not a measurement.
{"formula": "Ti2SnC", "space_group": "P6_3/mmc", "property": "relaxed structure and ground state", "method": {"name": "PBE+D3", "program": "dft", "in_general": "The crystal is relaxed with density functional theory in a plane-wave PAW code, using PBE+D3, with spin. That is PBE, a GGA functional, with the D3(BJ) correction for dispersion forces. DFT starts from a learned potential's guess (PET-MAD or PET-OMat) where that lies near the starting structure, and from the starting structure too where the guess goes far. A few collinear magnetic orders are tried wherever a moment survives, and the relaxation keeps the starting symmetry unless such an order lowers it. All this is at 0 K, for perfectly ordered crystals, without zero-point energy, spin–orbit coupling or a Hubbard U."}, "values": {"volume_Å3_per_atom": 14.49, "density_g_per_cm3": 6.49, "formation_energy_eV_per_atom": -0.784, "band_gap_eV": 0.0, "magnetic_order": "none"}, "structure": {"cell": {"a": 3.134, "c": 13.628}, "sites": [["Ti", "4f", "1/3", "2/3", 0.5815], ["Sn", "2c", "1/3", "2/3", 0.25], ["C", "2a", 0, 0, 0]], "relaxed_in": "PBE+D3", "starting_structure": "a calculated one from the Materials Project", "before_relaxation": {"space_group": "P6_3/mmc", "cell": {"a": 3.17, "c": 13.695}, "sites": [["Ti", "4f", "1/3", "2/3", 0.5813], ["Sn", "2c", "1/3", "2/3", 0.25], ["C", "2a", 0, 0, 0]]}}, "notes_on_the_results": {"notes": ["Relaxed Ti₂SnC: space group P6_3/mmc, 8 atoms in the primitive cell, 14.49 Å³ per atom, 6.49 g/cm³", "Neighbours: Ti has 3 C at 2.12 Å, 9 Ti (3 at 2.86 and 6 at 3.13 Å) and 3 Sn at 2.92 Å. Sn has 6 Ti at 2.92 Å and 6 Sn at 3.13 Å [anticuboctahedron]. C has 6 Ti at 2.12 Å [CTi₆ octahedron, angles 85 to 95°].", "Formation energy: −0.784 eV per atom, from ω-Ti (space group P6/mmm; PBE+D3 puts this form 15 meV per atom lower than hcp Ti), white Sn (space group I4_1/amd; PBE+D3 puts this form 49 meV per atom lower than grey Sn) and graphite (space group P6_3/mmc).", "Magnetism: no moments. No lower state came from starting with parallel spins.", "Band gap (PBE+D3): none, so it is a metal. The density of states at the Fermi level, averaged over about 0.1 eV, is 0.45 per eV per atom."]}, "run_times": {"this_calculation": ["PBE+D3 single point, 5 runs (8 atoms): from 5 s (363 k-points, light settings) to 10 s (1,024 k-points) on 4 vCPUs (Intel Xeon), summing to 33 s.", "PBE+D3 relaxation, 2 runs (8 atoms): 11 s (432 k-points, 6 steps) and 15 s (1,024 k-points, 5 steps) on 4 vCPUs (Intel Xeon).", "PBE+D3 single point with band energies (8 atoms, 441 k-points, bands at 164 k-points): 8 s on 4 vCPUs (Intel Xeon).", "s-dftd3, D3 dispersion energies at several volumes (8 atoms): 1 s on 4 vCPUs (Intel Xeon).", "Together these used 4.5 vCPU-minutes."]}}